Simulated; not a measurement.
{"material": "amorphous SiO₂/largely crystalline HfO₂ with an oxide layer of 75% Sr and 25% Sc", "family": "dipole layers between amorphous silica and largely crystalline hafnia", "design": {"dopant": "Sc", "codopant": "Sr", "share": 75}, "added_cations_1e14_per_cm2": {"Sc": 1.81, "Sr": 5.44}, "method": "Learned potentials made this structure. NEP89 quenched the two films, and PET-MAD relaxed them, and then, with every mass set to 25 u, melted the middle of the stack at 5000 K, held it at 3200 K for 4.5 ps, cooled it to 1400 K in 9 ps and then to 100 K, and relaxed it. r²SCAN at 500 eV (PAW, Γ point, dipole correction) then relaxed it for up to 12 steps, towards 0.12 eV/Å. Atoms tagged 0 stayed where the potentials put them, and those tagged 2 moved as one body. The undoped stacks' and crystalline oxides' values were calculated beforehand in the DFT code, with the same PAW files. A threshold shift is the vacuum step of a blank, which is the same stack with a layer of HfO₂, less this stack's.", "check_against_measurements": "This method missed its check: for six elements, differences between mean shifts were 0.32 V off, where 0.25 was allowed and predicting no change gives 0.44. That supports a large change's direction, and not its size. The other quantities are unchecked. Measured with Sc alone, in other stacks: −0.05 V for a whole film of its oxide, with fixed charge taken out (Adachi et al., ECS Transactions 11(4), 157, 2007). Measured with Sr alone, in other stacks: the most negative of five caps of unknown dose (Kirsch et al., Applied Physics Letters, 2008), whose shifts were 0.25 to 0.6 V in size (Sivasubramani et al., VLSI Symposium 2007).", "limits": "There is no silicon channel, gate metal or fixed charge, and the layer was put at the interface by hand. The potentials have no explicit long-range electrostatics. PET-MAD's energies favour large dipoles more than r²SCAN's do, so it probably exaggerates differences between layers. The slab's free faces can set its gap. The melt's height is fixed by an assumed volume for each oxide, which the added thickness mostly repeats.", "note": "This is one small glass. Its step scatters from glass to glass by 0.6 to 1.2 V, depending on the layer, so only the mean of many is a prediction. A state's shares are as the DFT code divides it among the atoms, and another division would give other shares.", "zero_of_the_shifts": "The blank only adds HfO₂ to HfO₂, which should shift nothing, yet its vacuum step lies 0.26 ± 0.05 V from that of the stack with no layer, for an unknown cause. So the zero of these shifts is unsure by about that much, and those from the blank were mostly more negative than the measured ones.", "threshold_shift_of_all_cells_V": {"mean": -0.955, "standard_error": 0.077, "cells": 127, "mean_from_the_stack_with_no_layer": -0.691}, "r2SCAN": {"vacuum_step_hafnia_less_silica_eV": -2.234, "slab_gap_eV": 2.433, "highest_filled_state_shares": {"O": 0.92, "Si": 0.08, "Hf": 0.0, "Sc": 0.0, "Sr": 0.0}, "lowest_empty_state_shares": {"O": 0.41, "Si": 0.0, "Hf": 0.58, "Sc": 0.0, "Sr": 0.0}, "threshold_shift_V": 0.69, "largest_force_left_eV_per_angstrom": 0.109, "dopants": {"Sc": {"effective_coordination_number": 4.7, "oxygen_bond_angstrom": 2.045, "share_of_its_oxygens_on_Si": 0.8, "share_of_its_oxygens_on_Hf": 0.4}, "Sr": {"effective_coordination_number": 5.22, "oxygen_bond_angstrom": 2.516, "share_of_its_oxygens_on_Si": 0.72, "share_of_its_oxygens_on_Hf": 0.4}}, "Si_O_Si_bridges": 40, "oxygens_on_one_Si": 16, "O_O_bonds": 0}, "structure_from_the_learned_potentials": {"cell_angstrom": [10.5, 10.5, 29.0], "elements": "O Si Si Si O O O Si O O O O O O O Si O O Si Si O O Si O O Si O O Si O Si O Si O Si O O O Si O O O O O Si Si O O O Si O O O O Si O O Si O O O O O Si O Si O Si Si Si O O O O O Hf O Hf O O Hf Hf Hf Hf Hf O O O Hf O O O O Hf O Hf O O O O O O O O O O O O O Hf O Hf Hf O Hf Hf O O O O Hf Hf O O O Hf O O Hf O Hf Hf Hf O O O Hf O O O O Hf O O O O O O Sc Sr O Sr O Sr Sr O O Sr Sr Sc O", "tags": "11101010011010101100010010001110100001111110111101101010100001010011101011112111111121212122222122121222122212212221111121112221112222112212212111111111111111111", "positions_angstrom": [[6.289, 4.642, 13.233], [5.886, 8.61, 10.271], [1.044, 4.783, 11.423], [6.634, 8.382, 7.474], [6.452, 9.543, 11.583], [3.826, 2.789, 8.789], [5.595, 8.543, 14.004], [9.465, 2.589, 8.242], [0.504, 2.255, 7.778], [9.244, 7.572, 10.913], [10.194, 3.908, 11.699], [0.215, 10.23, 7.736], [6.178, 6.971, 10.555], [9.564, 5.928, 6.055], [4.832, 4.607, 10.692], [0.152, 10.073, 6.1], [1.97, 10.292, 12.246], [4.405, 9.119, 10.144], [8.408, 1.641, 5.805], [4.251, 2.934, 7.25], [5.741, 6.997, 7.476], [3.546, 4.151, 15.445], [5.97, 5.375, 7.397], [7.142, 5.053, 6.333], [7.726, 4.767, 10.895], [5.689, 0.572, 6.067], [8.088, 7.968, 6.931], [10.138, 7.206, 8.365], [0.899, 9.98, 11.035], [2.332, 3.858, 10.847], [6.293, 5.351, 10.333], [8.391, 1.663, 7.44], [3.482, 4.287, 9.655], [6.766, 9.087, 8.916], [2.854, 0.858, 6.113], [1.548, 0.157, 5.441], [4.211, 0.313, 5.397], [1.238, 0.703, 9.979], [9.428, 8.439, 12.283], [7.989, 2.665, 12.31], [3.066, 5.483, 8.796], [8.11, 8.564, 13.256], [3.006, 0.843, 14.439], [4.683, 4.481, 6.95], [6.597, 3.065, 13.133], [3.473, 5.757, 15.715], [5.301, 2.278, 12.603], [9.091, 2.538, 9.831], [3.076, 2.492, 6.188], [6.79, 1.228, 15.38], [0.689, 5.926, 10.363], [6.43, 4.784, 8.833], [10.461, 7.785, 13.32], [9.149, 4.119, 7.846], [0.037, 7.318, 9.914], [2.651, 0.53, 7.723], [3.601, 6.448, 14.223], [9.586, 7.378, 6.832], [9.504, 0.503, 5.407], [8.792, 3.213, 5.406], [6.974, 1.133, 5.217], [1.531, 5.336, 12.853], [6.045, 9.573, 6.562], [8.725, 3.49, 11.116], [5.433, 1.809, 7.104], [8.686, 4.574, 6.352], [9.927, 9.917, 11.728], [6.663, 9.384, 13.195], [1.746, 10.445, 13.926], [1.196, 0.878, 8.357], [6.916, 0.231, 14.082], [10.424, 8.464, 5.934], [6.714, 2.556, 18.176], [4.934, 2.554, 20.129], [1.461, 2.627, 19.936], [8.669, 6.769, 18.101], [10.198, 1.237, 21.968], [3.199, 3.954, 19.601], [4.894, 7.868, 20.143], [8.466, 2.605, 20.136], [5.032, 1.242, 18.447], [10.141, 4.038, 19.54], [10.242, 9.27, 19.633], [6.731, 9.118, 19.663], [6.698, 5.016, 23.357], [3.466, 2.666, 18.038], [4.95, 8.968, 23.721], [1.418, 5.113, 19.853], [4.95, 7.6, 22.251], [3.166, 5.39, 18.153], [3.194, 3.766, 21.771], [6.698, 6.484, 21.962], [10.202, 3.766, 21.774], [10.198, 5.015, 23.36], [3.196, 1.237, 21.966], [8.413, 1.247, 18.389], [4.945, 3.719, 23.721], [1.451, 8.965, 23.723], [8.486, 10.364, 19.879], [10.197, 6.485, 21.966], [4.926, 10.343, 19.905], [1.45, 3.718, 23.733], [1.447, 0.908, 23.783], [8.448, 0.911, 23.782], [1.454, 10.407, 19.823], [8.444, 6.163, 23.78], [6.705, 3.764, 21.774], [4.949, 0.909, 23.775], [5.135, 5.063, 19.622], [4.949, 2.35, 22.25], [6.706, 9.013, 21.768], [1.365, 1.385, 18.274], [1.447, 7.6, 22.248], [1.447, 6.161, 23.78], [8.449, 7.602, 22.249], [1.477, 6.556, 18.356], [5.328, 1.16, 16.16], [4.831, 6.395, 16.417], [7.046, 2.696, 14.714], [1.455, 7.84, 20.058], [10.198, 10.262, 23.354], [3.163, 9.315, 19.645], [1.467, 2.052, 16.394], [3.228, 7.978, 18.106], [3.2, 6.486, 21.966], [6.7, 10.265, 23.353], [10.2, 9.014, 21.767], [10.202, 0.139, 17.973], [6.727, 3.809, 19.723], [8.549, 7.858, 20.015], [1.447, 2.352, 22.257], [8.45, 2.354, 22.255], [3.197, 10.261, 23.352], [8.453, 3.72, 23.732], [10.005, 2.657, 18.088], [8.409, 7.074, 16.217], [3.197, 5.014, 23.358], [6.702, 1.236, 21.963], [1.058, 8.568, 10.244], [4.95, 6.162, 23.783], [8.452, 8.968, 23.724], [4.814, 6.676, 18.462], [3.197, 9.013, 21.766], [6.684, 10.458, 18.155], [1.96, 6.364, 16.112], [3.227, 0.182, 17.931], [8.209, 5.078, 19.286], [1.957, 8.968, 14.629], [1.64, 6.991, 14.076], [4.065, 9.203, 15.776], [10.29, 5.444, 17.997], [9.916, 2.458, 15.191], [10.346, 8.01, 18.003], [6.672, 6.485, 14.644], [9.683, 9.164, 15.654], [8.166, 0.988, 16.254], [0.277, 0.469, 14.295], [3.864, 4.352, 12.921], [4.156, 0.806, 10.897], [3.335, 2.236, 15.914], [6.652, 7.561, 18.276]]}, "structure_after_r2SCAN": {"cell_angstrom": [10.5, 10.5, 29.0], "elements": "O Si Si Si O O O Si O O O O O O O Si O O Si Si O O Si O O Si O O Si O Si O Si O Si O O O Si O O O O O Si Si O O O Si O O O O Si O O Si O O O O O Si O Si O Si Si Si O O O O O Hf O Hf O O Hf Hf Hf Hf Hf O O O Hf O O O O Hf O Hf O O O O O O O O O O O O O Hf O Hf Hf O Hf Hf O O O O Hf Hf O O O Hf O O Hf O Hf Hf Hf O O O Hf O O O O Hf O O O O O O Sc Sr O Sr O Sr Sr O O Sr Sr Sc O", "tags": "11101010011010101100010010001110100001111110111101101010100001010011101011112111111121212122222122121222122212212221111121112221112222112212212111111111111111111", "positions_angstrom": [[6.391, 4.424, 13.255], [5.975, 8.518, 10.287], [1.138, 4.674, 11.356], [6.634, 8.382, 7.474], [6.672, 9.396, 11.548], [3.826, 2.789, 8.789], [5.856, 8.331, 13.948], [9.465, 2.589, 8.242], [0.504, 2.255, 7.778], [9.401, 7.413, 10.911], [10.27, 3.842, 11.649], [0.215, 10.23, 7.736], [6.272, 6.887, 10.578], [9.564, 5.928, 6.055], [4.949, 4.454, 10.723], [0.152, 10.073, 6.1], [2.151, 10.12, 12.152], [4.488, 9.017, 10.276], [8.408, 1.641, 5.805], [4.251, 2.934, 7.25], [5.741, 6.997, 7.476], [3.804, 3.859, 15.309], [5.97, 5.375, 7.397], [7.142, 5.053, 6.333], [7.793, 4.685, 10.892], [5.689, 0.572, 6.067], [8.088, 7.968, 6.931], [10.138, 7.206, 8.365], [1.026, 9.865, 10.983], [2.407, 3.744, 10.796], [6.357, 5.273, 10.348], [8.391, 1.663, 7.44], [3.581, 4.262, 9.666], [6.766, 9.087, 8.916], [2.854, 0.858, 6.113], [1.548, 0.157, 5.441], [4.211, 0.313, 5.397], [1.262, 0.644, 9.974], [9.641, 8.268, 12.263], [8.104, 2.541, 12.281], [3.275, 5.561, 8.928], [8.327, 8.339, 13.235], [3.337, 0.571, 14.277], [4.683, 4.481, 6.95], [6.749, 2.866, 13.169], [3.79, 5.465, 15.547], [5.45, 2.051, 12.689], [9.118, 2.476, 9.818], [3.076, 2.492, 6.188], [7.135, 0.962, 15.296], [0.819, 5.816, 10.282], [6.43, 4.784, 8.833], [10.697, 7.619, 13.28], [9.149, 4.119, 7.846], [0.161, 7.218, 9.868], [2.651, 0.53, 7.723], [3.836, 6.196, 14.079], [9.586, 7.378, 6.832], [9.504, 0.503, 5.407], [8.792, 3.213, 5.406], [6.974, 1.133, 5.217], [1.647, 5.166, 12.804], [6.045, 9.573, 6.562], [8.793, 3.415, 11.108], [5.433, 1.809, 7.104], [8.686, 4.574, 6.352], [10.085, 9.765, 11.735], [6.904, 9.19, 13.132], [2.028, 10.217, 13.834], [1.196, 0.878, 8.357], [7.214, 0.041, 13.966], [10.424, 8.464, 5.934], [7.131, 2.094, 18.025], [5.366, 2.076, 19.972], [1.9, 2.143, 19.763], [9.101, 6.286, 17.909], [10.63, 0.729, 21.79], [3.634, 3.496, 19.422], [5.318, 7.375, 19.969], [8.889, 2.116, 19.968], [5.452, 0.787, 18.298], [10.564, 3.565, 19.368], [10.651, 8.786, 19.472], [7.15, 8.627, 19.479], [7.13, 4.508, 23.178], [3.948, 2.247, 17.867], [5.381, 8.46, 23.543], [1.835, 4.625, 19.684], [5.381, 7.092, 22.073], [3.577, 4.958, 17.999], [3.625, 3.258, 21.593], [7.129, 5.976, 21.784], [10.633, 3.257, 21.596], [10.629, 4.506, 23.181], [3.627, 0.728, 21.787], [8.819, 0.784, 18.251], [5.377, 3.211, 23.543], [1.882, 8.457, 23.544], [8.897, 9.872, 19.722], [10.628, 5.976, 21.788], [5.36, 9.856, 19.739], [1.882, 3.21, 23.555], [1.879, 0.399, 23.605], [8.879, 0.403, 23.604], [1.851, 9.92, 19.682], [8.876, 5.655, 23.602], [7.136, 3.255, 21.595], [5.38, 0.401, 23.597], [5.57, 4.587, 19.405], [5.38, 1.842, 22.072], [7.137, 8.505, 21.59], [1.781, 0.899, 18.127], [1.879, 7.091, 22.07], [1.878, 5.653, 23.602], [8.88, 7.094, 22.07], [1.881, 6.102, 18.198], [5.683, 0.779, 16.076], [5.174, 6.057, 16.22], [7.271, 2.479, 14.724], [1.874, 7.359, 19.9], [10.63, 9.754, 23.176], [3.58, 8.852, 19.496], [1.924, 1.655, 16.306], [3.645, 7.545, 17.956], [3.631, 5.977, 21.788], [7.132, 9.757, 23.174], [10.632, 8.506, 21.589], [10.605, -0.324, 17.808], [7.15, 3.349, 19.555], [8.971, 7.358, 19.845], [1.879, 1.844, 22.079], [8.882, 1.846, 22.077], [3.629, 9.753, 23.174], [8.885, 3.211, 23.554], [10.414, 2.196, 17.919], [8.853, 6.595, 16.034], [3.628, 4.506, 23.179], [7.133, 0.728, 21.785], [1.185, 8.467, 10.176], [5.381, 5.654, 23.605], [8.883, 8.46, 23.546], [5.225, 6.224, 18.272], [3.629, 8.505, 21.588], [7.114, 9.983, 17.982], [2.295, 6.059, 16.015], [3.618, -0.255, 17.828], [8.641, 4.587, 19.1], [2.233, 8.732, 14.526], [1.889, 6.77, 13.994], [4.336, 8.865, 15.667], [10.719, 4.959, 17.818], [10.338, 2.235, 15.261], [10.751, 7.546, 17.837], [7.02, 6.279, 14.483], [10.005, 8.875, 15.529], [8.533, 0.678, 16.117], [0.583, 0.251, 14.265], [3.976, 4.079, 12.843], [4.292, 0.697, 10.946], [3.769, 1.921, 15.754], [7.078, 7.082, 18.088]]}, "run_times": ["melt and quench of 2 cells with the learned potential PET-MAD, 64 runs (161 atoms): 1,983 to 5,101 s each on 4 vCPUs (AMD EPYC, Intel Xeon).", "r²SCAN relaxation, 127 runs (161 atoms): 94 to 748 s each on 16 vCPUs (AMD EPYC, Intel Xeon).", "HSE06 single point, 4 runs (161 atoms): 388 to 964 s each on 16 vCPUs (AMD EPYC, Intel Xeon)."]}